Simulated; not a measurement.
{"formula": "Y2Te4O11", "space_group": "C2/c", "property": "Seebeck coefficient against doping and temperature", "of": {"carriers": "holes"}, "method": {"name": "Boltzmann equation at a constant relaxation time, on r²SCAN's bands with spin–orbit coupling", "program": "The DFT code and BoltzTraP2 26.3.1", "known_error": "In our only tests with gaps over 1 eV in r²SCAN, on three oxides and TiCoSb, whose gaps reach 2.2 eV, it fell short of all 14 measured coefficients, typically by a third. Our checks add no k-points between the lines that a note describes, so a value can occasionally be off by several times what they show, above all where many bands cross near an edge, as in a supercell."}, "notes": ["Each mass is that of one parabolic band with as many holes and the same conductivity or Seebeck coefficient.", "The values without an axis are for grains of all orientations side by side. In so low a symmetry the axes are the conductivity's principal ones, which are found anew at each doping and temperature.", "While one sign of carrier conducts, the coefficient depends on how the relaxation time changes with energy, and not on its length. The second set of values has scattering in proportion to the density of states, which in doped crystals missed measurements by more, nearly always falling short, and sometimes had the wrong sign.", "The highest power factor is sought among the dopings of 10¹⁷ to 10²¹ per cm³ that give the coefficient the carriers' own sign, and leave the Fermi level within 0.5 eV of the gap.", "Doping only moves the Fermi level in the static crystal's bands, which is crude at 10²¹ per cm³. Phonon drag and polarons are left out, and whether the crystal can be so doped or so heated isn't calculated.", "The remaining notes are on the crystal's structure and ground state.", "The gap in r²SCAN is typically 20 to 30% too narrow, by our tests."], "values": {"net_doping_per_cm3": [1e+18, 1e+19, 1e+20, 1e+21], "seebeck_coefficient_microvolt_per_K": {"300 K": [626, 429, 240, 87], "600 K": [726, 528, 331, 145], "900 K": [772, 574, 376, 183]}, "seebeck_coefficient_with_scattering_by_density_of_states_microvolt_per_K": {"300 K": [548, 350, 159, 4], "600 K": [657, 459, 263, 90], "900 K": [723, 524, 328, 146]}, "seebeck_coefficient_by_axis_microvolt_per_K": {"best conducting": {"300 K": [634, 437, 248, 94], "600 K": [730, 532, 335, 146], "900 K": [768, 570, 372, 176]}, "second": {"300 K": [608, 410, 220, 60], "600 K": [710, 512, 316, 136], "900 K": [775, 576, 379, 195]}, "third": {"300 K": [602, 404, 212, 54], "600 K": [716, 517, 322, 152], "900 K": [800, 602, 406, 228]}}, "conductivity_over_relaxation_time_1e18_per_ohm_m_s": {"300 K": [0.011, 0.11, 1.0, 6.7], "600 K": [0.006, 0.06, 0.58, 4.6], "900 K": [0.0042, 0.042, 0.41, 3.6]}, "conductivity_over_relaxation_time_by_axis_1e18_per_ohm_m_s": {"best conducting": {"300 K": [0.025, 0.24, 2.3, 16], "600 K": [0.014, 0.14, 1.4, 11], "900 K": [0.0098, 0.098, 0.96, 8.3]}, "second": {"300 K": [0.0049, 0.049, 0.45, 2.3], "600 K": [0.0023, 0.023, 0.22, 1.6], "900 K": [0.0015, 0.015, 0.15, 1.3]}, "third": {"300 K": [0.0041, 0.041, 0.37, 1.7], "600 K": [0.0018, 0.018, 0.18, 1.3], "900 K": [0.0013, 0.013, 0.13, 1.2]}}, "fermi_level_below_the_valence_band_top_eV": {"300 K": [-0.12, -0.06, 0.0, 0.08], "600 K": [-0.33, -0.21, -0.09, 0.05], "900 K": [-0.55, -0.37, -0.19, 0.0]}, "conductivity_mass_in_electron_masses": {"300 K": [2.5, 2.5, 2.7, 4.2], "600 K": [4.7, 4.7, 4.8, 6.2], "900 K": [6.7, 6.7, 6.8, 7.9]}, "seebeck_mass_in_electron_masses": {"300 K": [2.8, 2.8, 2.9, 3.0], "600 K": [3.0, 3.0, 3.0, 2.9], "900 K": [2.9, 2.9, 2.9, 2.8]}, "highest_power_factor_over_relaxation_time_1e10_W_per_m_K2_s": {"300 K": 7.2, "600 K": 10, "900 K": 12}, "doping_at_that_power_factor_per_cm3": {"300 K": 3e+20, "600 K": 6e+20, "900 K": 9e+20}, "seebeck_coefficient_at_that_power_factor_microvolt_per_K": {"300 K": 158, "600 K": 187, "900 K": 190}, "gap_of_these_bands_eV": 3.79}, "structure": {"cell": {"a": 12.41, "b": 5.129, "c": 16.137, "beta": 105.62}, "sites": [["Y", "8f", 0.1188, 0.2487, 0.0367], ["Te", "8f", 0.121, 0.2206, 0.6985], ["Te", "8f", 0.1287, 0.2194, 0.3744], ["O", "4e", 0, 0.652, 0.25], ["O", "8f", 0.0242, 0.0813, 0.5959], ["O", "8f", 0.0707, 0.3906, 0.4553], ["O", "8f", 0.1464, 0.4444, 0.1671], ["O", "8f", 0.2075, 0.0448, 0.9465], ["O", "8f", 0.2468, 0.0642, 0.6263]], "relaxed_in": "r²SCAN", "starting_structure": "a calculated one from the Materials Project"}, "ground_state": {"method": "r²SCAN", "program": "dft", "energy_above_hull_meV_per_atom": 0, "magnetic_order": "none"}, "notes_on_the_results": {"notes": ["The bands have a gap of 3.79 eV, against a gap of 3.82 eV without spin–orbit coupling.", "The sums count the calculated bands' states within 1.2 eV of the band edges, with BoltzTraP2's limit on the Fermi function's argument (fd._FD_XMAX) set to 60. For the second set, our script finds the mean squared velocity at each energy in bins of 0.005 meV, on up to eight randomly shifted k-meshes.", "BoltzTraP2 interpolated the bands from 877 k-points that symmetry leaves distinct, and misses further points near the edges by about 1 meV. The crystal's lattice planes lie up to 15.5 Å apart, so each k-point near a band edge was put on a line of 16 across the zone, at right angles to those planes. As a check, the sums were repeated with lines of half as many, and with a Fourier series that is smoother from one line to the next, each time with other random shifts. That changes the given tables of Seebeck coefficients and conductivities by 4% or less, with a coefficient's size taken as at least 86 μV/K and at most 500."]}, "run_times": {"this_property": ["r²SCAN+SOC single point with band energies, 4 runs (34 atoms, 25 k-points): from 19 s (bands at 21 k-points) to 2.8 min (bands at 79 k-points) on 16 vCPUs, summing to 6.1 min.", "r²SCAN+SOC single point with band energies, 6 runs (34 atoms, 25 k-points): from 2.0 min (bands at 119 k-points) to 9.8 min (bands at 118 k-points) on 16 vCPUs (Intel Xeon), summing to 34 min.", "BoltzTraP2, band interpolation and Boltzmann transport, 3 runs (34 atoms, 23 bands): from 24 s (446 irreducible k-points) to 47 s (877 irreducible k-points) on 4 vCPUs, summing to 1.9 min.", "Together these used 11 vCPU-hours."]}}